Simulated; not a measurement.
{"formula": "LaBi3S6", "space_group": "P2_1/m", "property": "Seebeck coefficient against doping and temperature", "of": {"carriers": "holes"}, "method": {"name": "Boltzmann equation at a constant relaxation time, on r²SCAN's bands with spin–orbit coupling and without rVV10", "program": "The DFT code and BoltzTraP2 26.3.1", "known_error": "In our only tests with gaps over 1 eV in r²SCAN, on three oxides and TiCoSb, whose gaps reach 2.2 eV, it fell short of all 14 measured coefficients, typically by a third. Our checks add no k-points between the lines that a note describes, so a value can occasionally be off by several times what they show, above all where many bands cross near an edge, as in a supercell."}, "notes": ["Each mass is that of one parabolic band with as many holes and the same conductivity or Seebeck coefficient. Those are of the holes alone, and count the undoped crystal's own among them.", "While one sign of carrier conducts, the coefficient depends on how the relaxation time changes with energy, and not on its length. The second set of values has scattering in proportion to the density of states, which in doped crystals missed measurements by more, nearly always falling short, and sometimes had the wrong sign.", "The highest power factor is sought among the dopings of 10¹⁷ to 10²¹ per cm³ that give the coefficient the carriers' own sign, and leave the Fermi level within 0.5 eV of the gap.", "Doping only moves the Fermi level in the static crystal's bands, which is crude at 10²¹ per cm³. Phonon drag and polarons are left out, and whether the crystal can be so doped or so heated isn't calculated.", "The remaining notes are on the crystal's structure and ground state.", "Without spin–orbit coupling, the gap in r²SCAN+rVV10 of a compound of Pb, Bi or Po can be far wider than the real one, as it is in PbTe and Bi₂Te₃.", "With spin–orbit coupling a gap in r²SCAN+rVV10 is usually too narrow, so it needn't be nearer the real one than the gap without."], "caution": "Some of these results are doubtful; see the notes after them.", "structure": {"cell": {"a": 11.668, "b": 4.03, "c": 11.524, "beta": 106.64}, "sites": [["La", "2e", 0.1902, 0.25, 0.0418], ["Bi", "2e", 0.3346, 0.25, 0.4365], ["Bi", "2e", 0.5932, 0.25, 0.1546], ["Bi", "2e", 0.9818, 0.25, 0.6888], ["S", "2e", 0.1168, 0.25, 0.4721], ["S", "2e", 0.2521, 0.25, 0.8032], ["S", "2e", 0.5823, 0.25, 0.4063], ["S", "2e", 0.6097, 0.25, 0.9276], ["S", "2e", 0.7804, 0.25, 0.7535], ["S", "2e", 0.9628, 0.25, 0.1131]], "relaxed_in": "r²SCAN+rVV10", "starting_structure": "a calculated one from the Open Quantum Materials Database"}, "values": {"net_doping_per_cm3": [1e+18, 1e+19, 1e+20, 1e+21], "seebeck_coefficient_microvolt_per_K": {"300 K": [572, 375, 192, 67], "600 K": [673, 476, 282, 104], "900 K": [424, 516, 324, 134]}, "seebeck_coefficient_with_scattering_by_density_of_states_microvolt_per_K": {"300 K": [514, 316, 128, 43], "600 K": [610, 412, 220, 74], "900 K": [128, 458, 275, 101]}, "seebeck_coefficient_by_axis_microvolt_per_K": {"best conducting": {"300 K": [573, 376, 190, 51], "600 K": [658, 460, 264, 77], "900 K": [628, 494, 297, 99]}, "second": {"300 K": [566, 369, 191, 94], "600 K": [698, 501, 309, 134], "900 K": [377, 543, 353, 161]}, "third": {"300 K": [619, 424, 256, 74], "600 K": [734, 540, 344, 165], "900 K": [null, 570, 414, 230]}}, "conductivity_over_relaxation_time_1e18_per_ohm_m_s": {"300 K": [0.021, 0.2, 1.9, 15], "600 K": [0.016, 0.16, 1.6, 13], "900 K": [0.02, 0.13, 1.3, 11]}, "conductivity_over_relaxation_time_by_axis_1e18_per_ohm_m_s": {"best conducting": {"300 K": [0.043, 0.42, 4.0, 27], "600 K": [0.032, 0.31, 3.0, 22], "900 K": [0.029, 0.24, 2.3, 17]}, "second": {"300 K": [0.018, 0.18, 1.6, 15], "600 K": [0.015, 0.15, 1.5, 15], "900 K": [0.022, 0.14, 1.4, 14]}, "third": {"300 K": [0.0015, 0.015, 0.15, 2.1], "600 K": [0.0018, 0.018, 0.19, 2.1], "900 K": [0.0076, 0.023, 0.22, 2.5]}}, "undoped_seebeck_coefficient_microvolt_per_K": {"600 K": -172, "900 K": -108}, "undoped_seebeck_coefficient_with_scattering_by_density_of_states_microvolt_per_K": {"600 K": -525, "900 K": -377}, "undoped_seebeck_coefficient_by_axis_microvolt_per_K": {"best conducting": {"600 K": -308, "900 K": -204}, "second": {"600 K": -314, "900 K": -167}, "third": {"600 K": 189, "900 K": 128}}, "undoped_conductivity_over_relaxation_time_1e18_per_ohm_m_s": {"600 K": 0.00037, "900 K": 0.016}, "undoped_conductivity_over_relaxation_time_by_axis_1e18_per_ohm_m_s": {"best conducting": {"600 K": 0.00041, "900 K": 0.02}, "second": {"600 K": 0.0004, "900 K": 0.015}, "third": {"600 K": 0.00031, "900 K": 0.012}}, "undoped_carriers_of_each_sign_per_cm3": {"600 K": 9200000000000000.0, "900 K": 4.7e+17}, "fermi_level_below_the_valence_band_top_eV": {"300 K": [-0.11, -0.05, 0.02, 0.14], "600 K": [-0.28, -0.16, -0.04, 0.13], "900 K": [-0.47, -0.3, -0.12, 0.1]}, "conductivity_mass_in_electron_masses": {"300 K": [1.4, 1.4, 1.5, 1.9], "600 K": [1.7, 1.8, 1.8, 2.2], "900 K": [2.1, 2.1, 2.1, 2.5]}, "seebeck_mass_in_electron_masses": {"300 K": [1.8, 1.8, 1.9, 2.3], "600 K": [2.0, 2.0, 2.0, 1.9], "900 K": [1.9, 1.9, 1.9, 1.7]}, "highest_power_factor_over_relaxation_time_1e10_W_per_m_K2_s": {"300 K": 8.5, "600 K": 17, "900 K": 22}, "doping_at_that_power_factor_per_cm3": {"300 K": 5e+20, "600 K": 4e+20, "900 K": 6e+20}, "seebeck_coefficient_at_that_power_factor_microvolt_per_K": {"300 K": 103, "600 K": 167, "900 K": 180}, "gap_of_these_bands_eV": 1.0}, "ground_state": {"method": "r²SCAN+rVV10", "program": "dft", "energy_above_hull_meV_per_atom": 3, "magnetic_order": "none"}, "notes_on_the_results": {"notes": ["The undoped crystal's own electrons and holes change the coefficient by 10 μV/K or more up to 10¹⁸ per cm³ at 900 K, and the second set's often at heavier doping and lower temperature too. Those values hang on the gap, and on giving electrons and holes the same relaxation time. r²SCAN usually makes a gap too narrow. HSE06 gives these bands a gap of 1.32 eV.", "The bands have a gap of 1.00 eV, against a gap of 1.67 eV without spin–orbit coupling. r²SCAN puts empty f bands too low and filled ones too high, so these results would be unreliable if the narrow f bands of La lay near a band edge, which this calculation doesn't tell.", "Within 0.3 eV of their top, the valence bands have maxima at the zone-boundary point k = (0, 0, 0.5) (one valley) and at a point near k = (0.39, 0.07, −0.5) (2 valleys, 0.10 eV lower). Here k is in the reciprocal axes of the conventional cell. Valleys with a barrier of under 15 meV between them count as one. Where two bands cross, the interpolation can make the crossing look like a valley.", "The sums count the calculated bands' states within 1.2 eV of the band edges, with BoltzTraP2's limit on the Fermi function's argument (fd._FD_XMAX) set to 60. For the second set, our script finds the mean squared velocity at each energy in bins of 0.005 meV, on up to eight randomly shifted k-meshes.", "BoltzTraP2 interpolated the bands from 381 k-points that symmetry leaves distinct, and misses further points near the edges by about 2 meV. The crystal's lattice planes lie up to 11.2 Å apart, so each k-point near a band edge was put on a line of 12 across the zone, at right angles to those planes. As a check, the sums were repeated with lines of half as many, and with a Fourier series that is smoother from one line to the next, each time with other random shifts. That changes the given tables of Seebeck coefficients and conductivities by 5% or less, with a coefficient's size taken as at least 86 μV/K and at most 500. Any that it changes by over 5%, or doesn't give, is null, as is an axis's coefficient wherever its conductivity is. So is any mass or power factor that rests on one, or itself changes by over 10%, or whose best doping isn't settled.", "The undoped values hang on the gap, and the coefficient above all on the assumption that electrons and holes have the same relaxation time. At 600 K they hold only for a perfect crystal, since a real one's defects can outnumber so few carriers. At 300 K so few carriers cross the gap that they aren't given.", "The values without an axis are for grains of all orientations side by side. In so low a symmetry the axes are the conductivity's principal ones, which are found anew at each doping and temperature. It can conduct under 5% as well along the third as it does at best, so the coefficient there is of little use, and a few carriers of the other sign can set it."]}, "run_times": {"this_property": ["r²SCAN single point, 2 runs (20 atoms): 9 s (18 k-points) and 37 s (84 k-points) on 4 vCPUs (Intel Xeon).", "r²SCAN single point with band energies, 2 runs (20 atoms, 18 k-points): 32 s (bands at 34 k-points) and 69 s (bands at 68 k-points) on 4 vCPUs (Intel Xeon).", "r²SCAN+SOC single point with band energies, 2 runs (20 atoms, 18 k-points): 4 s (bands at 28 k-points) and 5 s (bands at 93 k-points) on one H100 GPU.", "r²SCAN+SOC single point with band energies, 3 runs (20 atoms, 18 k-points): from 74 s (bands at 44 k-points) to 4.0 min (bands at 125 k-points) on 16 vCPUs (Intel Xeon), summing to 8.6 min.", "BoltzTraP2, band interpolation and Boltzmann transport, 3 runs (20 atoms, 15 bands): from 8 s to 8 s (both of those: 381 irreducible k-points) on 4 vCPUs (Intel Xeon), summing to 24 s.", "BoltzTraP2, band interpolation and search for valleys (20 atoms, 15 bands, 137 irreducible k-points): 2 s on 4 vCPUs (AMD EPYC).", "Together these used 2.5 vCPU-hours and 9 s of an H100."]}}